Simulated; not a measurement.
{"formula": "Cu5Mn2O2(PO4)4", "space_group": "C2", "property": "relaxed structure and formation energy", "method": {"name": "r²SCAN+U (U = 3 eV on Cu and 1.7 eV on Mn)", "program": "dft", "known_error": "On oxides, oxysalts and halides of mono- and divalent Cu in our tests, each left out of the fit of its elements' energies, it missed measured formation enthalpies by 0.02 eV per atom on average. Its competing phases and elements may have used any of our builds. Put on one zero, their energies agreed within 0.13 meV per atom in nine of ten, but about one magnetic run in fifty ended in another state."}, "notes": ["A learned potential took the relaxation's first steps, and DFT finished it. No distortion of lower symmetry was looked for, except any that an order of spins or orbitals brings, so the crystal may be unstable against one.", "The hull is built from a list of measured and predicted phases of these elements, in the same method. Most of those were relaxed by a learned potential and then loosely by DFT, which in a few left the potential's cell as it was.", "The energies of the metals with a U, and of O₂, F₂ and Cl₂, each have a shift that is fitted to measured formation enthalpies.", "A label such as Cu1 counts that element's sites, in the structure's order.", "The formation energy is relative to Cu's fitted energy, Mn's fitted energy, black P (measured enthalpies usually start from red P or else from white P, which lies higher) and O₂'s fitted energy.", "Its gap is called direct or indirect in the zone of the magnetic cell, which is twice as large as the crystal's primitive cell and folds its bands.", "In our tests on ten oxides and oxychlorides of divalent Cu, the gap in r²SCAN with a U missed measured ones by 0.4 eV on average, and was from 1.0 too narrow to 0.4 too wide.", "r²SCAN+U can choose the wrong magnetic order, or give one to a crystal that really has none.", "Where Cu is beyond divalent, the gap and the moments can be false: r²SCAN with a U gave both to LaCuO₃, whose films are paramagnetic metals (Wang et al., arXiv:2504.07369, 2025)."], "caution": "Some of these results are doubtful; see the notes after them.", "structure": {"cell": {"a": 12.81, "b": 6.713, "c": 8.181, "beta": 111.75}, "sites": [["Cu", "2a", 0, 0, 0], ["Cu", "4c", 0.1227, 0.6798, 0.7601], ["Cu", "4c", 0.1253, 0.1632, 0.7619], ["Mn", "4c", 0.104, 0.425, 0.4591], ["P", "4c", 0.1284, 0.9293, 0.4163], ["P", "4c", 0.1599, 0.4202, 0.0886], ["O", "4c", 0.0277, 0.9392, 0.2374], ["O", "4c", 0.0601, 0.4227, 0.6599], ["O", "4c", 0.1141, 0.7423, 0.5149], ["O", "4c", 0.1166, 0.2223, 0.9876], ["O", "4c", 0.117, 0.609, 0.9828], ["O", "4c", 0.1199, 0.1118, 0.5248], ["O", "4c", 0.1289, 0.4169, 0.2497], ["O", "4c", 0.2092, 0.9179, 0.8555], ["O", "4c", 0.2374, 0.9287, 0.3812]], "relaxed_in": "r²SCAN+U (U = 3 eV on Cu and 1.7 eV on Mn)", "before_relaxation": {"source": "a guess, made by putting other elements into another crystal's structure, and relaxing or resizing it with learned potentials", "space_group": "C2/m", "cell": {"a": 13.069, "b": 6.623, "c": 8.15, "beta": 111.41}, "sites": [["Cu", "2a", 0, 0, 0], ["Cu", "8j", 0.125, 0.2417, 0.7607], ["Mn", "4i", 0.3973, 0, 0.5423], ["P", "4i", 0.1295, 0, 0.4172], ["P", "4i", 0.3406, 0, 0.9109], ["O", "4i", 0.0317, 0, 0.2406], ["O", "4i", 0.212, 0, 0.8474], ["O", "4i", 0.238, 0, 0.3897], ["O", "4i", 0.378, 0, 0.7561], ["O", "4i", 0.4403, 0, 0.3409], ["O", "8j", 0.1155, 0.187, 0.5198], ["O", "8j", 0.1203, 0.3035, 0.9862]]}}, "values": {"formation_energy_eV_per_atom": -1.879, "energy_above_hull_meV_per_atom": 2, "band_gap_eV": 0.93, "gap_is_direct": false, "least_direct_gap_eV": 0.96, "density_g_per_cm3": 4.27, "volume_Å3_per_atom": 11.27, "magnetic_order": "antiferromagnetic", "kind_of_order_is_decided_in_this_method": true, "net_moment_μB_per_formula_unit": 0.0, "dimensions_of_bonding": 3, "is_polar": true, "nearest_neighbours_Å": {"P–O": 1.51, "Mn–O": 1.86, "Cu–O": 1.88}, "neighbours": {"Cu1": "4 O (2 at 1.88 and 2 at 2.14 Å, the nearest two 155° apart) [CuO₄, with angles of 88, 92, 109 and 155°]", "Cu2 and Cu3": "5 O (4 at 1.91 to 2.01 and 1 at 2.47 to 2.60 Å) [more O from 2.99 Å]", "Mn": "6 O at 1.86 to 2.17 Å [MnO₆ octahedron, uneven bonds, angles 79 to 102°]", "P1 and P2": "4 O at 1.51 to 1.57 Å", "O1": "1 P at 1.55 Å and 3 Cu (1 at 1.88, 1 at 2.47 and 1 at 2.60 Å)", "O2": "2 Mn at 1.92 and 1.96 Å and 2 Cu at 1.95 and 1.98 Å", "O3 and O6": "1 P at 1.54 Å, 1 Cu at 1.95 to 2.01 Å and 1 Mn at 2.16 to 2.17 Å", "O4 and O8": "1 P at 1.55 to 1.57 Å and 2 Cu at 1.93 to 2.14 Å", "O5": "1 P at 1.52 Å and 1 Cu at 1.91 Å (P–O–Cu 128°)", "O7 and O9": "1 P at 1.51 to 1.53 Å and 1 Mn at 1.86 to 1.97 Å (P–O–Mn 132 to 174°)"}, "shortest_distances_of_other_pairs_Å": {"Cu–Mn": 2.93, "Mn–Mn": 2.98, "Cu–Cu": 3.14}, "lowest_mixture_of_other_formulas": [{"formula": "Cu3(PO4)2", "space_group": "P-1", "share_of_atoms": 0.672, "formation_energy_eV_per_atom": -1.772, "structure_is_from": "the Materials Project"}, {"formula": "CuMn2(PO4)2", "space_group": "P-1", "share_of_atoms": 0.224, "formation_energy_eV_per_atom": -2.229, "structure_is_from": "OQMD"}, {"formula": "MnO2", "space_group": "P4_2/mnm", "share_of_atoms": 0.103, "formation_energy_eV_per_atom": -1.836, "structure_is_from": "the Materials Project"}], "energy_above_that_mixture_meV_per_atom": 2}, "notes_on_the_results": {"notes": ["The crystal's relaxation began in space group C2/m with 29 atoms in the primitive cell, and didn't keep that symmetry.", "Through its 4 O, Cu1 shares edges with 2 Cu, and corners with 2 Cu (Cu–O–Cu 107°) and 4 P. Through its 5 O, Cu2 shares edges with 1 Cu and 1 Mn, and corners with 2 Cu (Cu–O–Cu 107 to 124°), 1 Mn and 4 P. Through its 5 O, Cu3 shares edges with 2 Cu and 1 Mn, and corners with 1 Cu (Cu–O–Cu 124°), 1 Mn and 4 P. Through its 6 O, Mn shares edges with 2 Cu and 1 Mn, and corners with 2 Cu and 4 P. Through its 4 O, P1 shares corners with 5 Cu and 3 Mn. Through its 4 O, P2 shares corners with 5 Cu and 1 Mn.", "Another structure of this formula, one built by analogy with a form of Cu₅Cr₂P₄O₁₈, in space group C2/m, lies 4 meV per atom above the crystal, which counts as a tie, and has nearly the same volume.", "In rougher runs, whose k-points may differ, another magnetic order lies only 1.8 meV per Cu or Mn atom above the one that is given, and has a gap in r²SCAN+U that is about 0.4 eV narrower.", "Occupations of the d shells' natural orbitals, out of 1 for each spin, with U = 3 eV on Cu and 1.7 eV on Mn: Cu1, majority 1.00 × 3, 0.99, 0.98 and minority 1.00 × 3, 0.99, 0.25; Cu3, majority 1.00 × 3, 0.99 × 2 and minority 1.00 × 3, 0.98, 0.31; Cu2, majority 1.00 × 3, 0.99 × 2 and minority 1.00 × 2, 0.99, 0.98, 0.32; Mn, majority 0.99 × 3, 0.98, 0.43 and minority 0.24, 0.14, 0.08, 0.07, 0.06.", "The electrons with a U may settle in several states, and this is the lowest that a search found in this cell."]}, "run_times": {"relaxation_and_ground_state": ["The learned potential PET-OMat, first guess at the structure, which DFT may not use (29 atoms): 15 s on 4 vCPUs (AMD EPYC).", "r²SCAN+U single point, 62 runs (spin-polarised): from 12 s (29 atoms, 30 k-points) to 7.0 min (58 atoms, 75 k-points) on 16 vCPUs (AMD EPYC), summing to 61 min.", "r²SCAN+U search for the lowest filling of the orbitals, 2 runs (29 atoms, spin-polarised, light settings): 2.5 min (8 k-points) and 2.7 min (12 k-points) on 4 vCPUs (AMD EPYC).", "r²SCAN+U search for the lowest filling of the orbitals (58 atoms, 4 k-points, spin-polarised, light settings): 31 s on 16 vCPUs (AMD EPYC).", "r²SCAN+U relaxation, 10 runs (spin-polarised): from 36 s (29 atoms, 60 k-points, 7 steps) to 5.5 min (58 atoms, 32 k-points, 10 steps) on 16 vCPUs (AMD EPYC), summing to 25 min.", "r²SCAN+U single point with band energies, 2 runs (58 atoms, 75 k-points, spin-polarised): 5.0 min (bands at 38 k-points) and 8.6 min (bands at 130 k-points) on 16 vCPUs (AMD EPYC).", "Together these used 27 vCPU-hours."]}}